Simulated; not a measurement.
{"material": "TiAl(101) on ZnF₂(110) (rutile structure)", "family": "metal films on ceramics with which they would react", "design": {"metal": "TiAl(101)", "substrate": "ZnF2(110)"}, "interface": "TiAl(101) on ZnF₂(110) (rutile structure)", "metal_structure": "L1₀", "model": "A clean film on a clean face, at 0 K. It is strained to a common cell with at least six of its atoms to a layer, and never to a smaller one or a multiple of that, even where the two lattices match, so it usually meets the face at many different sites. The work of adhesion is the work to part them, or twice the metal's surface energy if that is less. The contact angle follows from it by the Young–Dupré equation.", "method": "r²SCAN+rVV10 with PAW at 450 eV, in the DFT code. The learned potential PET-MAD searched for the face's reconstruction and the film's placing, and DFT relaxed the lowest that it found, with the ceramic's lower half held and the film's outer layers rigid. There is no dipole correction. Each material's crystal and surface energy, and an insulator's band edges, were calculated once beforehand, and aren't among this design's timed runs.", "check_against_measurements": {"summary": "This method failed its check. On 45 pairs that would react, changes in the work of adhesion were 1.3 J/m² from those of liquid drops, mostly read at second hand, where 0.45 was allowed and predicting none gives 0.94. Under half of the large changes had the right sign. The drops' works were divided by 0.78, for temperature. A real drop lies on the products of its reaction, while this film lies on the unreacted crystal. The angle was not scored, and the height and any barrier are unchecked.", "properties": {}}, "warnings": ["The film is perfectly ordered, and none of its elements is let gather at a face. Its contact angle is only formal."], "work_of_adhesion_J_per_m2": 1.17, "work_to_part_J_per_m2": 1.17, "work_to_part_before_sides_relax_J_per_m2": 2.89, "work_to_part_by_PET_MAD_J_per_m2": 0.95, "given_back_as_sides_relax_J_per_m2": {"film": 0.15, "ceramic": 1.57}, "contact_angle_degrees": 115, "metal_surface_energy_J_per_m2": 2.05, "ceramic_surface_energy_mean_of_both_faces_J_per_m2": 0.74, "first_layer_above_highest_ceramic_atom_angstrom": 1.36, "first_layer_to_nearest_ceramic_atom": {"Al–F": {"least_angstrom": 1.86, "mean_angstrom": 2.89, "film_atoms": 6, "film_atoms_near_the_least": 1, "near_means_within_angstrom": 0.35}, "Al–Zn": {"least_angstrom": 2.61, "mean_angstrom": 3.13, "film_atoms": 6, "film_atoms_near_the_least": 2, "near_means_within_angstrom": 0.35}, "Ti–F": {"least_angstrom": 1.93, "mean_angstrom": 2.29, "film_atoms": 6, "film_atoms_near_the_least": 5, "near_means_within_angstrom": 0.35}, "Ti–Zn": {"least_angstrom": 2.88, "mean_angstrom": 3.26, "film_atoms": 6, "film_atoms_near_the_least": 3, "near_means_within_angstrom": 0.35}}, "in_the_top_angstrom_of_a_cell_of_the_bare_face": "1 F", "area_angstrom2": 82.6, "film_principal_strains": [0.0185, -0.0234], "angle_as_laid_between_film_shortest_in_plane_bond_and_face_shortest_repeat_degrees": 23.0, "k_mesh": [4, 2, 1], "electron_barrier_with_HSE06_edges_eV": 1.3, "ceramic_HSE06_gap_on_its_mesh_eV": 6.19, "barrier_range_over_the_middle_atoms_eV": 2.65, "barrier_definition": "The bulk's HSE06 conduction edge, lined up on the electrostatic potential at the slab's middle atoms, less the slab's r²SCAN+rVV10 Fermi level. The range is the span of those atoms' line-ups. That span is between single sites of a thin, relaxed slab, and isn't the mean's error. In 173 test designs the innermost atoms alone moved the mean by at most about 0.25 eV.", "bulk_HSE06_and_r2SCAN_edges_seconds_on_16_CPUs": 20, "crystals": ["ZnF₂ is indexed in P42/mnm, with a = 4.683 Å, c = 3.118 Å, as DFT relaxed it. It started from the Crystallography Open Database's entry 2103615, which PET-MAD relaxed first.", "TiAl is indexed in P4/mmm, with a = 2.806 Å, c = 4.057 Å, as DFT relaxed it. It started from the Materials Project's entry mp-1953, which PET-MAD relaxed first."], "structure_relaxed_by_PET_MAD": {"cell_angstrom": [[-6.623, 3.118, 0.0], [-6.623, -9.355, 0.0], [0.0, 0.0, 29.121]], "elements": ["F", "F", "F", "F", "F", "F", "F", "F", "F", "F", "F", "F", "Zn", "Zn", "Zn", "Zn", "Zn", "Zn", "Zn", "Zn", "F", "F", "F", "F", "F", "F", "F", "F", "F", "F", "F", "F", "F", "F", "F", "F", "Zn", "Zn", "Zn", "Zn", "Zn", "Zn", "Zn", "Zn", "F", "F", "F", "F", "F", "F", "F", "F", "F", "F", "F", "F", "F", "F", "F", "F", "Zn", "Zn", "Zn", "Zn", "Zn", "Zn", "Zn", "Zn", "F", "F", "F", "F", "Ti", "Ti", "Ti", "Ti", "Ti", "Ti", "Al", "Al", "Al", "Al", "Al", "Al", "Ti", "Ti", "Ti", "Ti", "Ti", "Ti", "Al", "Al", "Al", "Al", "Al", "Al", "Ti", "Ti", "Ti", "Ti", "Ti", "Ti", "Al", "Al", "Al", "Al", "Al", "Al", "Ti", "Ti", "Ti", "Ti", "Ti", "Ti", "Al", "Al", "Al", "Al", "Al", "Al"], "positions_angstrom": [[-9.934, -6.24, 5.5], [-9.934, -3.122, 5.5], [-3.312, -0.003, 5.5], [-3.312, -3.122, 5.5], [-12.018, -4.679, 6.632], [-5.395, -4.679, 6.632], [-5.395, 1.558, 6.632], [-5.395, -1.56, 6.632], [-7.851, -4.679, 6.632], [-7.851, -1.56, 6.632], [-7.851, -7.797, 6.632], [-1.228, -1.56, 6.632], [-6.623, -6.238, 6.827], [-6.623, -3.12, 6.827], [-6.623, 3.117, 6.827], [-6.623, -0.001, 6.827], [-9.934, -4.68, 6.641], [-9.934, -1.562, 6.641], [-3.312, 1.556, 6.641], [-3.312, -1.562, 6.641], [-9.934, -6.238, 8.071], [-9.934, -3.12, 8.071], [-3.311, -0.001, 8.071], [-3.311, -3.12, 8.071], [-6.623, -6.237, 8.789], [-6.623, -3.119, 8.789], [-0.0, -0.0, 8.789], [-6.623, -0.0, 8.789], [-8.628, -4.678, 10.085], [-8.628, -1.559, 10.085], [-8.628, -7.796, 10.085], [-2.005, -1.559, 10.085], [-11.24, -4.678, 10.085], [-4.617, -4.678, 10.085], [-4.617, 1.559, 10.085], [-4.617, -1.559, 10.085], [-9.934, -6.237, 10.085], [-9.934, -3.118, 10.085], [-3.311, 0.0, 10.085], [-3.311, -3.118, 10.085], [-6.623, -4.678, 10.085], [-6.623, -1.559, 10.085], [-6.623, -7.796, 10.085], [-6.623, 1.559, 10.085], [-6.57, -6.255, 11.478], [-6.634, -3.132, 11.356], [-6.561, 3.202, 11.655], [-6.628, 0.013, 11.373], [-10.032, -6.164, 12.131], [-10.096, -3.18, 12.285], [-3.292, 0.007, 12.08], [-3.328, -3.129, 12.122], [-11.828, -4.119, 14.338], [-5.324, -4.59, 13.625], [-5.374, 1.377, 13.423], [-5.33, -1.6, 13.563], [-8.088, -4.696, 13.686], [-7.941, -1.583, 13.511], [-7.966, -7.669, 13.482], [-1.358, -1.625, 13.356], [-6.699, -6.091, 13.405], [-6.532, -3.072, 14.502], [-0.111, -0.083, 13.765], [-6.682, -0.096, 13.312], [-10.035, -4.721, 13.485], [-3.314, -4.639, 13.328], [-3.362, 1.561, 13.252], [-3.369, -1.536, 13.283], [-10.437, -6.397, 14.655], [-9.634, -2.148, 15.253], [-3.356, 0.023, 14.675], [-3.096, -2.824, 14.838], [-10.085, 3.12, 16.642], [-13.449, -1.607, 16.8], [-9.002, 0.556, 16.646], [-11.167, 5.666, 16.549], [-12.304, -4.275, 16.49], [-14.578, 0.99, 16.724], [-14.994, -3.944, 16.74], [-11.843, 0.702, 16.783], [-7.289, 2.794, 16.548], [-16.15, -1.42, 16.85], [-10.751, -1.986, 16.76], [-12.902, 3.284, 16.674], [-13.704, -4.982, 18.967], [-10.418, -0.308, 18.945], [-12.613, 4.916, 18.955], [-14.804, -2.375, 19.082], [-15.916, 0.233, 19.029], [-11.512, 2.324, 18.997], [-9.854, 4.675, 18.966], [-13.184, -0.014, 19.02], [-8.756, 2.072, 18.975], [-17.591, -2.116, 18.962], [-12.07, -2.674, 19.0], [-14.28, 2.597, 18.976], [-8.53, 3.668, 21.313], [-11.842, -1.01, 21.313], [-14.049, 4.187, 21.313], [-16.257, -3.089, 21.313], [-17.36, -0.49, 21.313], [-12.945, 1.589, 21.313], [-11.29, 3.928, 21.313], [-14.601, -0.75, 21.313], [-10.186, 1.329, 21.313], [-19.016, -2.829, 21.313], [-13.497, -3.349, 21.313], [-15.705, 1.848, 21.313], [-9.959, 2.995, 23.621], [-13.27, -1.683, 23.621], [-8.855, 0.396, 23.621], [-11.063, 5.593, 23.621], [-12.167, -4.282, 23.621], [-14.374, 0.916, 23.621], [-14.926, -4.022, 23.621], [-11.615, 0.656, 23.621], [-7.2, 2.735, 23.621], [-16.03, -1.423, 23.621], [-10.511, -1.943, 23.621], [-12.718, 3.255, 23.621]]}, "structure_relaxed_by_DFT": {"cell_angstrom": [[-6.623, 3.118, 0.0], [-6.623, -9.355, 0.0], [0.0, 0.0, 29.121]], "elements": ["F", "F", "F", "F", "F", "F", "F", "F", "F", "F", "F", "F", "Zn", "Zn", "Zn", "Zn", "Zn", "Zn", "Zn", "Zn", "F", "F", "F", "F", "F", "F", "F", "F", "F", "F", "F", "F", "F", "F", "F", "F", "Zn", "Zn", "Zn", "Zn", "Zn", "Zn", "Zn", "Zn", "F", "F", "F", "F", "F", "F", "F", "F", "F", "F", "F", "F", "F", "F", "F", "F", "Zn", "Zn", "Zn", "Zn", "Zn", "Zn", "Zn", "Zn", "F", "F", "F", "F", "Ti", "Ti", "Ti", "Ti", "Ti", "Ti", "Al", "Al", "Al", "Al", "Al", "Al", "Ti", "Ti", "Ti", "Ti", "Ti", "Ti", "Al", "Al", "Al", "Al", "Al", "Al", "Ti", "Ti", "Ti", "Ti", "Ti", "Ti", "Al", "Al", "Al", "Al", "Al", "Al", "Ti", "Ti", "Ti", "Ti", "Ti", "Ti", "Al", "Al", "Al", "Al", "Al", "Al"], "positions_angstrom": [[-9.934, -6.24, 5.5], [-9.934, -3.122, 5.5], [-3.312, -0.003, 5.5], [-3.312, -3.122, 5.5], [-12.018, -4.679, 6.632], [-5.395, -4.679, 6.632], [-5.395, 1.558, 6.632], [-5.395, -1.56, 6.632], [-7.851, -4.679, 6.632], [-7.851, -1.56, 6.632], [-7.851, -7.797, 6.632], [-1.228, -1.56, 6.632], [-6.623, -6.238, 6.827], [-6.623, -3.12, 6.827], [-6.623, 3.117, 6.827], [-6.623, -0.001, 6.827], [-9.934, -4.68, 6.641], [-9.934, -1.562, 6.641], [-3.312, 1.556, 6.641], [-3.312, -1.562, 6.641], [-9.934, -6.238, 8.071], [-9.934, -3.12, 8.071], [-3.311, -0.001, 8.071], [-3.311, -3.12, 8.071], [-6.623, -6.237, 8.789], [-6.623, -3.119, 8.789], [-0.0, -0.0, 8.789], [-6.623, -0.0, 8.789], [-8.628, -4.678, 10.085], [-8.628, -1.559, 10.085], [-8.628, -7.796, 10.085], [-2.005, -1.559, 10.085], [-11.24, -4.678, 10.085], [-4.617, -4.678, 10.085], [-4.617, 1.559, 10.085], [-4.617, -1.559, 10.085], [-9.934, -6.237, 10.085], [-9.934, -3.118, 10.085], [-3.311, 0.0, 10.085], [-3.311, -3.118, 10.085], [-6.623, -4.678, 10.085], [-6.623, -1.559, 10.085], [-6.623, -7.796, 10.085], [-6.623, 1.559, 10.085], [-6.602, -6.25, 11.516], [-6.603, -3.12, 11.319], [-6.588, 3.144, 11.398], [-6.634, 0.001, 11.385], [-9.975, -6.115, 12.099], [-10.063, -3.203, 12.17], [-3.402, 0.016, 12.021], [-3.305, -3.117, 12.062], [-11.772, -4.309, 14.121], [-5.262, -4.6, 13.464], [-5.418, 1.505, 13.344], [-5.368, -1.592, 13.422], [-7.978, -4.532, 13.355], [-7.961, -1.571, 13.335], [-7.976, -7.837, 13.341], [-1.391, -1.552, 13.287], [-6.76, -6.144, 13.592], [-6.566, -3.137, 14.23], [-0.173, -0.094, 13.999], [-6.698, -0.035, 13.398], [-9.904, -4.688, 13.516], [-3.315, -4.676, 13.205], [-3.375, 1.581, 13.143], [-3.401, -1.526, 13.192], [-10.349, -6.461, 14.594], [-9.582, -1.993, 15.169], [-3.447, 0.035, 14.575], [-3.229, -2.721, 14.767], [-10.037, 3.135, 16.508], [-13.442, -1.666, 16.615], [-8.997, 0.538, 16.51], [-11.156, 5.634, 16.393], [-12.288, -4.322, 16.268], [-14.561, 0.968, 16.559], [-14.963, -3.96, 16.578], [-11.882, 0.599, 16.603], [-7.284, 2.753, 16.544], [-16.137, -1.422, 16.679], [-10.761, -2.04, 16.6], [-12.907, 3.242, 16.509], [-13.712, -4.991, 18.809], [-10.44, -0.344, 18.758], [-12.608, 4.877, 18.809], [-14.83, -2.394, 18.901], [-15.922, 0.227, 18.856], [-11.527, 2.262, 18.79], [-9.848, 4.654, 18.81], [-13.197, -0.047, 18.84], [-8.751, 2.053, 18.832], [-17.588, -2.126, 18.783], [-12.08, -2.692, 18.83], [-14.28, 2.572, 18.807], [-8.526, 3.654, 21.13], [-11.837, -1.024, 21.13], [-14.045, 4.174, 21.13], [-16.252, -3.103, 21.13], [-17.356, -0.504, 21.13], [-12.941, 1.575, 21.13], [-11.285, 3.914, 21.13], [-14.597, -0.764, 21.13], [-10.182, 1.315, 21.13], [-19.012, -2.843, 21.13], [-13.493, -3.362, 21.13], [-15.7, 1.835, 21.13], [-9.955, 2.981, 23.438], [-13.266, -1.696, 23.438], [-8.851, 0.382, 23.438], [-11.059, 5.58, 23.438], [-12.162, -4.295, 23.438], [-14.37, 0.902, 23.438], [-14.922, -4.035, 23.438], [-11.61, 0.642, 23.438], [-7.195, 2.721, 23.438], [-16.026, -1.436, 23.438], [-10.507, -1.956, 23.438], [-12.714, 3.241, 23.438]]}, "notes_on_the_results": {"warnings": ["The ceramic's top, from which the height is taken, is at its highest F, and 0.50 Å above the bare face's. Of the atoms in its outer 1 Å, 2 of 5 F have risen by 0.50 to 0.59 Å and 2 of 2 Zn have risen by 0.66 to 0.89 Å. The rest have kept their heights within 0.1 Å.", "By PET-MAD's energies of known phases, these two would react, by 0.53 eV an atom. This is their contact before any new phase has grown."]}, "run_times": ["search of a film's placings with PET-MAD (120 atoms): 179 s on 16 vCPUs (Intel Xeon).", "r²SCAN+rVV10 relaxation of a slab, 6 runs (48 to 120 atoms): 46 to 716 s each on 16 vCPUs (AMD EPYC, Intel Xeon).", "r²SCAN+rVV10 levels of a slab (120 atoms): 51 s on 16 vCPUs (AMD EPYC)."]}